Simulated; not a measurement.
{"formula": "BaAg5In2", "space_group": "Immm", "property": "relaxed structure and formation energy", "method": {"name": "r²SCAN", "program": "dft", "known_error": "On alloys and other crystals with few anions or none in our tests, it missed measured formation enthalpies by 0.05 eV per atom and volumes by 1.5% on average. Its competing phases and elements may have used any of our builds. Put on one zero, their energies agreed within 0.13 meV per atom in nine of ten, but about one magnetic run in fifty ended in another state."}, "notes": ["A learned potential took the relaxation's first steps, and DFT finished it. No distortion of lower symmetry was looked for, except any that an order of spins or orbitals brings, so the crystal may be unstable against one.", "The hull is built from a list of measured and predicted phases of these elements, in the same method. Most of those were relaxed by a learned potential and then loosely by DFT, which in a few left the potential's cell as it was.", "In our tests the cohesive energies of 22 transition metals missed by 0.4 eV per atom on average, and a compound carries its elements' errors in proportion.", "The states at the Fermi level are averaged over about 0.1 eV.", "A label such as Ag1 counts that element's sites, in the structure's order.", "The formation energy is relative to bcc Ba, fcc Ag and tetragonal In.", "Our list of phases has no other structure of this formula, so none was compared."], "structure": {"cell": {"a": 4.434, "b": 7.584, "c": 11.34}, "sites": [["Ba", "2a", 0, 0, 0], ["Ag", "2d", 0.5, 0, 0.5], ["Ag", "8l", 0, 0.1825, 0.372], ["In", "4j", 0.5, 0, 0.2525]], "relaxed_in": "r²SCAN", "before_relaxation": {"source": "a calculated one from the Alexandria database", "space_group": "Immm", "cell": {"a": 4.524, "b": 7.534, "c": 11.574}, "sites": [["Ba", "2a", 0, 0, 0], ["Ag", "2d", 0.5, 0, 0.5], ["Ag", "8l", 0, 0.1851, 0.3742], ["In", "4j", 0.5, 0, 0.2547]]}}, "values": {"formation_energy_eV_per_atom": -0.157, "energy_above_hull_meV_per_atom": 89, "cohesive_energy_eV_per_atom": 2.8, "band_gap_eV": 0.0, "states_at_fermi_level_per_eV_per_atom": 0.42, "unenhanced_sommerfeld_coefficient_mJ_per_K2_per_mol_of_atoms": 0.99, "density_g_per_cm3": 7.89, "volume_Å3_per_atom": 23.83, "magnetic_order": "none", "dimensions_of_bonding": 3, "is_polar": false, "nearest_neighbours_Å": {"Ag–Ag": 2.77, "Ag–In": 2.79, "Ba–Ag": 3.58}, "neighbours": {"Ba": "10 Ag (8 at 3.58 and 2 at 3.79 Å) and 4 In at 3.62 Å", "Ag1": "2 In at 2.81 Å, 8 Ag at 2.99 Å and 2 Ba at 3.79 Å [cuboctahedron]", "Ag2": "4 Ag (1 at 2.77, 1 at 2.90 and 2 at 2.99 Å), 3 In (1 at 2.79 and 2 at 2.94 Å) and 2 Ba at 3.58 Å", "In": "7 Ag (2 at 2.79, 1 at 2.81 and 4 at 2.94 Å) and 2 Ba at 3.62 Å"}, "lowest_mixture_of_other_formulas": [{"formula": "Ag", "share_of_atoms": 0.625}, {"formula": "BaIn2", "space_group": "Imma", "share_of_atoms": 0.375, "formation_energy_eV_per_atom": -0.655, "structure_is_from": "the Materials Project"}], "energy_above_that_mixture_meV_per_atom": 89}, "notes_on_the_results": {"notes": ["No lower state came from starting with parallel spins."]}, "run_times": {"relaxation_and_ground_state": ["The learned potential PET-MAD, first guess at the structure, which DFT may not use (8 atoms): 16 s on 4 vCPUs (Intel Xeon).", "r²SCAN single point, 5 runs (8 atoms): from 11 s (192 k-points, light settings) to 28 s (540 k-points) on 4 vCPUs (Intel Xeon), summing to 87 s.", "r²SCAN relaxation, 2 runs (8 atoms): 9 s (288 k-points, 6 steps) and 21 s (540 k-points, 5 steps) on 16 vCPUs.", "r²SCAN single point with band energies (8 atoms, 288 k-points, bands at 193 k-points): 15 s on 16 vCPUs (AMD EPYC).", "Together these used 19 vCPU-minutes."]}}